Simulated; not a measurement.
{"property": "segregation of a dopant, solute or vacancy to a planar fault", "host": "Ir", "host_structure": "fcc", "fault": "coherent twin boundary on (1 1 1)", "guest": "Ag on a site of Ir", "series": ["Guests on sites of Ir at the coherent twin boundary on (1 1 1) in fcc Ir"], "definition": "A segregation energy is that of the cell with the guest at a site, less that with it at the reference, 8.9 Å from the fault's middle. A negative one means that the fault binds the guest.", "method": "r²SCAN, with plane waves and PAW, in a fixed periodic cell of 192 sites, in which the faults lie 18 Å apart and the guest 9.4 Å from its images. The learned potential PET-MAD, which knows no charge, relaxed 15 starts, with the guest or its neighbours pushed off each site. r²SCAN relaxed every atom, from each ideal site, keeping each start's symmetry. The plane waves faded out smoothly about a cutoff of 570 eV, with Gaussian smearing of 0.2 eV, and energies are taken to zero width. It was relaxed on 4×4×1 k-points, and its energy is on 7×7×2. The DFT code's search for lower electronic states ran on each final structure, on the coarser mesh, and included magnetic ones. PBEsol and RPBE repeated the main sites as single points on r²SCAN's structures, at 330 and 330 eV. The structures were scaled by 0.996 for PBEsol and 1.011 for RPBE, which brings the pure host to that functional's own volume. There is no spin–orbit coupling, and no vibration or temperature. Neighbours are listed out to 3.32 Å, or to 1.22 times the nearest one's distance if that is more.", "known_errors": "No segregation energy has been checked directly. The changes that they imply in an intrinsic fault's energy missed their check against four measured alloys of Cu and Ag, with 5 to 10% of solute: all fell, as measured, but the median error was 75% (8 mJ/m²), and the three of Cu fell too far. Wider or longer cells, or denser k-meshes, moved the energies of ten substitutional solutes in nonmagnetic elemental metals by 0.005 eV (5%) on average, and at most by 0.02. Larger cells weren't tried in compounds. A search with three times the starts and no symmetry changed one of 13 cases drawn at random, none of them an interstitial, by over 0.01 eV. That was Ni in TiN, by 0.06, which can leave its site in several directions. A metal's expansion is an estimate, corrected by the finer mesh's stress and a guessed stiffness, and can differ by 0.05 Å from its relaxed structure's.", "segregation_energy_on_the_site_nearest_the_fault's_middle_eV": {"r2SCAN": -0.17, "PBEsol": -0.162, "RPBE": -0.152}, "agreement": "The methods agree on the sign. They span 0.018, or 11% of their mean size.", "sites": [{"height_ang": 0.0, "segregation_energy_eV": {"r2SCAN": -0.17, "PBEsol": -0.162, "RPBE": -0.152}, "r2SCAN": {"without_the_guest": {"stacking": "hexagonal", "neighbours_ang": "6 Ir at 2.719, 6 Ir at 2.727", "bader_charge_e": -0.02}, "neighbours_ang": "6 Ir at 2.757, 6 Ir at 2.765", "move_off_the_site_ang": 0.0, "bader_charge_e": 0.19, "segregation_on_the_coarser_mesh_eV": -0.163}}, {"height_ang": -2.23, "segregation_energy_eV": {"r2SCAN": -0.041, "PBEsol": -0.029, "RPBE": -0.029}, "r2SCAN": {"without_the_guest": {"stacking": "cubic", "neighbours_ang": "3 Ir at 2.710, 6 Ir at 2.719, 3 Ir at 2.727", "bader_charge_e": 0.01}, "neighbours_ang": "9 Ir at 2.752, 3 Ir at 2.773", "move_off_the_site_ang": 0.01, "bader_charge_e": 0.21, "segregation_on_the_coarser_mesh_eV": -0.055}}, {"height_ang": -4.44, "segregation_energy_eV": {"r2SCAN": 0.061}, "r2SCAN": {"without_the_guest": {"stacking": "cubic", "neighbours_ang": "3 Ir at 2.710, 9 Ir at 2.720", "bader_charge_e": 0.0}, "neighbours_ang": "6 Ir at 2.754, 6 Ir at 2.760", "move_off_the_site_ang": 0.01, "bader_charge_e": 0.2, "segregation_on_the_coarser_mesh_eV": 0.061}}, {"height_ang": -6.66, "segregation_energy_eV": {"r2SCAN": 0.0}, "r2SCAN": {"without_the_guest": {"stacking": "cubic", "neighbours_ang": "12 Ir at 2.720", "bader_charge_e": 0.0}, "neighbours_ang": "6 Ir at 2.754, 6 Ir at 2.765", "move_off_the_site_ang": 0.0, "bader_charge_e": 0.2, "segregation_on_the_coarser_mesh_eV": -0.001}}, {"height_ang": -8.88, "role": "the reference", "stands_at_eV": 0.0, "r2SCAN": {"without_the_guest": {"stacking": "cubic", "neighbours_ang": "12 Ir at 2.719", "bader_charge_e": 0.0}, "neighbours_ang": "6 Ir at 2.754, 6 Ir at 2.764", "move_off_the_site_ang": 0.0, "bader_charge_e": 0.2}}], "change_in_the_fault's_energy_for_each_percent_of_those_sites_mJ_per_m2": {"about": "It's an estimate for dilute guests spread at random, with no segregation. One part sums the energies on the 5 atomic planes of Ir nearest the fault, and is uncertain by about 0.6, from the reference alone. The other is from the fault's own stress, as each per cent changes the lattice by +0.054%, taken as alike along all axes.", "r2SCAN": -3.7, "its_parts": {"from_the_sites": -3.2, "from_the_lattice": -0.5}}, "relaxation_volume_at_the_reference_from_the_cell's_pressure_r2SCAN_ang3": 2.3, "clean_fault_r2SCAN": {"energy_mJ_per_m2": 203, "expansion_along_the_normal_ang": 0.0, "volume_for_each_site_ang3": 14.22}, "perfect_crystal_r2SCAN": {"space_group": "Fm-3m (225)", "unstrained_cell_to_which_the_indices_refer": {"a_ang": 3.845, "b_ang": 3.845, "c_ang": 3.845, "alpha": 90.0, "beta": 90.0, "gamma": 90.0}, "bulk_modulus_at_fixed_shape_and_sites_GPa": 377}, "structures_r2SCAN": {"about": "The atoms are those nearest the guest, in Å from it, with z along the fault's normal.", "cell_ang": [[8.157, -4.709, 0.0], [0.0, 9.419, 0.0], [0.0, 0.0, 35.528]], "at_a_height_of_0.0_ang": ["Ag 0.000 0.000 0.000", "Ir 1.374 2.390 0.000", "Ir 2.757 -0.005 0.000", "Ir -1.383 -2.385 0.000", "Ir 1.383 -2.385 0.000", "Ir -2.757 -0.005 0.000", "Ir -1.374 2.390 0.000", "Ir -1.379 0.796 -2.261", "Ir -1.379 0.796 2.261", "Ir 0.000 -1.592 -2.261", "Ir 0.000 -1.592 2.261", "Ir 1.379 0.796 -2.261", "Ir 1.379 0.796 2.261", "Ir -2.707 -1.563 -2.223", "Ir -2.707 -1.563 2.223", "Ir 2.707 -1.563 -2.223", "Ir 2.707 -1.563 2.223", "Ir 0.000 3.126 -2.223", "Ir 0.000 3.126 2.223", "Ir 4.078 2.355 0.000", "Ir 0.000 -4.709 0.000", "Ir -4.078 2.355 0.000", "Ir -1.360 -0.785 -4.443", "Ir -1.360 -0.785 4.443", "Ir 0.000 1.571 -4.443", "Ir 0.000 1.571 4.443", "Ir 1.360 -0.785 -4.443", "Ir 1.360 -0.785 4.443", "Ir -2.720 3.139 -2.234", "Ir -2.720 3.139 2.234"], "at_the_reference": ["Ag 0.000 0.000 0.000", "Ir 1.377 2.385 0.000", "Ir 2.754 0.000 0.000", "Ir -1.377 -2.385 0.000", "Ir 1.377 -2.385 0.000", "Ir -2.754 0.000 0.000", "Ir -1.377 2.385 0.000", "Ir 1.380 0.797 -2.258", "Ir -1.380 -0.797 2.258", "Ir 1.380 -0.797 2.258", "Ir 0.000 -1.594 -2.258", "Ir 0.000 1.594 2.258", "Ir -1.380 0.797 -2.258", "Ir 2.708 1.563 2.213", "Ir -2.708 -1.563 -2.213", "Ir 0.000 -3.127 2.213", "Ir 2.708 -1.563 -2.213", "Ir -2.708 1.563 2.213", "Ir 0.000 3.127 -2.213", "Ir 4.078 2.355 0.000", "Ir 0.000 4.709 0.000", "Ir 4.078 -2.355 0.000", "Ir 2.721 -3.139 2.224", "Ir 1.358 -3.926 -2.224", "Ir -1.358 3.926 2.224", "Ir -2.721 3.139 -2.224", "Ir 1.360 0.785 4.450", "Ir -1.360 -0.785 -4.450", "Ir 0.000 -1.570 4.450", "Ir 1.360 -0.785 -4.450"]}, "run_times": ["r²SCAN relaxation of the perfect crystal, in the DFT code (1 atoms): 14 s on 8 vCPUs (AMD EPYC).", "r²SCAN relaxation of a fault, with single points of it and of the perfect crystal, in the DFT code, in which at least one calculation stopped for want of memory (16 atoms): 831 s on 16 vCPUs (AMD EPYC).", "a search of a guest's sites and forms on the learned potential PET-MAD (192 atoms): 71 s on 16 vCPUs (AMD EPYC).", "r²SCAN runs of the wide cell without a guest, in the DFT code (192 atoms): 319 s on 16 vCPUs (Intel Xeon).", "r²SCAN runs of the wide cell without a guest, in the DFT code (192 atoms): 569 s on 32 vCPUs (AMD EPYC).", "r²SCAN relaxation and single point of a guest at one site, in the DFT code, 5 runs (192 atoms): 1,956 to 5,049 s each on 32 vCPUs (AMD EPYC, Intel Xeon).", "PBEsol search for the perfect crystal's volume, in the DFT code (1 atoms): 5 s on 8 vCPUs (AMD EPYC).", "PBEsol single points on r²SCAN's structures, in the DFT code, 3 runs (192 atoms): 690 to 1,407 s each on 16 vCPUs (AMD EPYC).", "RPBE search for the perfect crystal's volume, in the DFT code (1 atoms): 4 s on 8 vCPUs (AMD EPYC).", "RPBE single points on r²SCAN's structures, in the DFT code, 3 runs (192 atoms): 745 to 1,464 s each on 16 vCPUs (AMD EPYC)."]}